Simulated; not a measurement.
{"formula": "KNaAl2H8", "space_group": "R-3m", "property": "Bader charges", "method": {"name": "r²SCAN, with Bader's analysis of the density", "program": "our DFT code", "known_error": "In our tests on over 100 crystals, our DFT code's and VASP's mean charges of an element differed by 0.01 e in the median, and by about 0.3 e at most, in perchlorates, where our DFT code's match a calculation with all the electrons."}, "notes": ["A Bader charge is not an oxidation state: in a salt it's usually smaller, and in an alloy it also counts how the atoms share the space.", "Our own script averages the atoms' charges, and gives any maximum of the density on a bond between two like atoms of a non-metal or metalloid to those atoms.", "The remaining notes are on the crystal's structure and ground state.", "The gap in r²SCAN is typically 20 to 30% too narrow, by our tests."], "values": {"mean_charges_e": {"K": 0.87, "Na": 0.87, "Al": 2.28, "H": -0.79}, "mean_basin_volumes_Å3": {"K": 22.1, "Na": 9.7, "Al": 6.0, "H": 14.9}}, "structure": {"cell": {"a": 5.466, "c": 18.911}, "sites": [["K", "3a", 0, 0, 0], ["Na", "3b", 0, 0, 0.5], ["Al", "6c", 0, 0, 0.2282], ["H", "6c", 0, 0, 0.1425], ["H", "18h", 0.1718, 0.8282, 0.4099]], "relaxed_in": "r²SCAN", "starting_structure": "a calculated one from the Open Quantum Materials Database"}, "ground_state": {"method": "r²SCAN", "program": "our DFT code", "energy_above_hull_meV_per_atom": 6, "magnetic_order": "none"}, "run_times": {"this_property": ["Our DFT code, r²SCAN single point with Bader charges (12 atoms, 245 k-points): 4 s on 4 vCPUs (AMD EPYC)."]}}